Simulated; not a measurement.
{"material": "amorphous SiO₂/largely crystalline HfO₂ with an oxide layer of 75% Mg and 25% W", "family": "dipole layers between amorphous silica and largely crystalline hafnia", "design": {"dopant": "Mg", "codopant": "W", "share": 25}, "added_cations_1e14_per_cm2": {"Mg": 5.44, "W": 1.81}, "method": "Learned potentials made this structure. NEP89 quenched the two films, and PET-MAD relaxed them, and then, with every mass set to 25 u, melted the middle of the stack at 5000 K, held it at 3200 K for 4.5 ps, cooled it to 1400 K in 9 ps and then to 100 K, and relaxed it. r²SCAN at 500 eV (PAW, Γ point, dipole correction) then relaxed it for up to 12 steps, towards 0.12 eV/Å. Atoms tagged 0 stayed where the potentials put them, and those tagged 2 moved as one body. The undoped stacks' and crystalline oxides' values were calculated beforehand in the DFT code, with the same PAW files. A threshold shift is the vacuum step of a blank, which is the same stack with a layer of HfO₂, less this stack's.", "check_against_measurements": "This method missed its check: for six elements, differences between mean shifts were 0.32 V off, where 0.25 was allowed and predicting no change gives 0.44. That supports a large change's direction, and not its size. The other quantities are unchecked. No measured shift was compared for W.", "limits": "There is no silicon channel, gate metal or fixed charge, and the layer was put at the interface by hand. The potentials have no explicit long-range electrostatics. PET-MAD's energies favour large dipoles more than r²SCAN's do, so it probably exaggerates differences between layers. The slab's free faces can set its gap. The melt's height is fixed by an assumed volume for each oxide, which the added thickness mostly repeats.", "note": "This is one small glass. Its step scatters from glass to glass by 0.6 to 1.2 V, depending on the layer, so only the mean of many is a prediction. A state's shares are as the DFT code divides it among the atoms, and another division would give other shares.", "zero_of_the_shifts": "The blank only adds HfO₂ to HfO₂, which should shift nothing, yet its vacuum step lies 0.26 ± 0.05 V from that of the stack with no layer, for an unknown cause. So the zero of these shifts is unsure by about that much, and those from the blank were mostly more negative than the measured ones. This layer's mean shift is negative from the blank and positive from the stack with no layer, so the calculation doesn't show which way it moves a threshold.", "threshold_shift_of_all_cells_V": {"mean": -0.252, "standard_error": 0.067, "cells": 127, "mean_from_the_stack_with_no_layer": 0.016}, "r2SCAN": {"vacuum_step_hafnia_less_silica_eV": -1.434, "slab_gap_eV": 2.7, "highest_filled_state_shares": {"Si": 0.0, "O": 0.95, "Hf": 0.04, "Mg": 0.0, "W": 0.0}, "lowest_empty_state_shares": {"Si": 0.0, "O": 0.38, "Hf": 0.04, "Mg": 0.01, "W": 0.57}, "threshold_shift_V": -0.541, "largest_force_left_eV_per_angstrom": 0.076, "dopants": {"Mg": {"effective_coordination_number": 4.27, "oxygen_bond_angstrom": 2.018, "share_of_its_oxygens_on_Si": 0.55, "share_of_its_oxygens_on_Hf": 0.59}, "W": {"effective_coordination_number": 4.87, "oxygen_bond_angstrom": 1.867, "share_of_its_oxygens_on_Si": 0.09, "share_of_its_oxygens_on_Hf": 0.82}}, "Si_O_Si_bridges": 41, "oxygens_on_one_Si": 14, "O_O_bonds": 0}, "structure_from_the_learned_potentials": {"cell_angstrom": [10.5, 10.5, 29.0], "elements": "Si Si O O O Si O Si Si O O Si O O Si O O O O O O Si O O Si Si Si Si O O O Si O O O O Si O Si O O O O O Si O O O Si O O Si O Si O O Si O O O Si O Si O O O O O Si O Si O O O O Hf O Hf O Hf O O Hf O Hf Hf O O Hf O O O Hf O Hf O Hf O O O Hf O Hf O Hf Hf O Hf O O O O O O O O O O O O Hf O O O O Hf Hf O O Hf O O O Hf Hf Hf O Hf O O Hf O O O O O Mg W Mg Mg O W O Mg O O Mg O O Mg O O O O", "tags": "01101100010001111011011010111101100111011111110010010011101000001100010021211111222212222112121221111122111221211121212122121212122221222111221111111111111111111111", "positions_angstrom": [[5.265, 9.789, 6.402], [7.502, 5.778, 9.434], [1.397, 5.031, 14.007], [4.364, 3.748, 6.807], [8.591, 5.324, 10.565], [1.722, 4.988, 15.611], [2.082, 4.79, 7.457], [4.171, 7.804, 8.415], [0.012, 1.104, 7.129], [10.165, 9.355, 14.683], [4.382, 6.175, 8.134], [0.307, 8.926, 6.137], [2.952, 1.602, 7.612], [8.702, 7.224, 14.8], [8.526, 9.368, 11.009], [2.556, 8.505, 15.762], [7.275, 6.809, 12.702], [5.263, 8.869, 7.779], [9.687, 2.929, 10.958], [8.801, 0.4, 10.615], [6.665, 4.502, 8.927], [3.443, 7.912, 11.519], [1.79, 2.933, 9.341], [0.81, 10.486, 6.24], [9.591, 8.13, 13.785], [8.231, 9.89, 6.374], [1.171, 5.975, 12.695], [6.41, 7.556, 11.599], [3.205, 5.785, 15.72], [9.177, 9.099, 12.5], [0.596, 0.721, 8.627], [2.448, 10.098, 15.91], [7.073, 3.85, 13.61], [3.448, 6.298, 5.766], [4.139, 8.991, 5.476], [6.956, 9.05, 11.232], [2.603, 0.39, 11.754], [7.13, 2.444, 10.71], [2.056, 1.378, 8.945], [2.62, 6.688, 12.296], [9.238, 8.347, 9.97], [1.228, 0.839, 12.356], [6.447, 6.786, 10.17], [2.769, 0.15, 17.417], [9.951, 4.449, 10.498], [3.9, 1.147, 12.441], [1.498, 8.148, 5.346], [10.365, 4.466, 8.933], [8.513, 1.868, 11.308], [6.758, 9.815, 5.715], [2.825, 8.132, 7.557], [5.99, 3.324, 9.886], [8.307, 6.558, 8.226], [2.994, 7.885, 5.949], [3.725, 7.939, 9.954], [2.778, 0.579, 10.137], [4.328, 1.329, 13.987], [8.932, 0.849, 6.766], [0.217, 7.181, 13.138], [9.318, 9.075, 5.448], [3.603, 5.219, 7.027], [0.397, 2.699, 7.018], [4.455, 2.186, 7.413], [5.073, 0.924, 6.576], [5.008, 3.953, 10.948], [0.576, 5.141, 11.464], [5.297, 2.321, 8.812], [10.45, 8.149, 7.555], [1.056, 3.74, 8.127], [4.894, 7.716, 12.222], [9.045, 8.014, 8.385], [8.076, 9.159, 7.807], [2.043, 5.68, 23.594], [3.66, 8.298, 18.62], [9.038, 5.68, 23.591], [9.627, 10.33, 16.473], [8.781, 5.562, 17.896], [4.399, 6.878, 19.702], [5.823, 0.775, 14.323], [3.656, 0.036, 19.266], [9.032, 2.87, 23.65], [2.037, 0.429, 23.6], [0.29, 1.721, 23.228], [0.293, 0.468, 21.645], [4.731, 4.427, 15.782], [9.045, 9.559, 22.131], [9.043, 0.431, 23.602], [0.289, 3.194, 21.842], [3.79, 6.969, 23.226], [5.476, 9.6, 19.942], [6.392, 7.078, 19.275], [5.54, 8.119, 23.654], [7.354, 5.275, 19.446], [5.536, 0.429, 23.587], [7.23, 5.636, 14.355], [7.298, 0.462, 21.644], [2.041, 4.307, 22.123], [5.302, 0.31, 16.945], [2.005, 9.71, 20.039], [8.976, 4.632, 15.523], [6.324, 1.856, 17.975], [8.939, 9.033, 20.019], [9.036, 4.305, 22.125], [7.276, 5.716, 21.644], [0.345, 5.263, 19.339], [3.799, 3.549, 19.22], [9.111, 4.707, 20.154], [5.533, 4.309, 22.127], [2.043, 2.872, 23.651], [7.684, 0.372, 18.198], [2.041, 8.122, 23.652], [5.141, 5.584, 14.011], [1.022, 0.473, 15.819], [4.732, 3.233, 17.413], [7.295, 8.44, 21.842], [9.689, 2.038, 16.446], [5.536, 5.677, 23.605], [3.676, 5.608, 18.43], [3.778, 0.46, 21.639], [9.736, 8.586, 17.421], [5.541, 9.551, 22.123], [5.533, 2.87, 23.651], [0.933, 7.147, 18.969], [3.792, 8.436, 21.834], [8.635, 1.514, 12.896], [3.785, 1.72, 23.22], [1.223, 1.928, 17.419], [3.788, 3.184, 21.826], [7.305, 2.63, 16.227], [7.29, 6.969, 23.228], [0.293, 8.44, 21.832], [0.295, 5.717, 21.639], [7.283, 3.19, 21.832], [0.254, 9.056, 19.236], [0.293, 6.973, 23.222], [2.042, 9.558, 22.125], [3.795, 5.713, 21.643], [7.181, 9.117, 19.052], [4.98, 1.736, 19.439], [0.859, 5.956, 16.573], [7.286, 1.723, 23.222], [9.046, 8.12, 23.654], [2.01, 4.398, 19.99], [3.344, 0.409, 14.852], [10.458, 3.591, 18.072], [6.392, 5.343, 16.22], [7.405, 2.023, 14.295], [8.789, 3.622, 16.972], [5.26, 4.024, 12.773], [9.558, 6.78, 16.55], [6.832, 8.629, 17.06], [6.22, 9.771, 15.778], [5.505, 4.536, 19.998], [3.978, 7.203, 14.341], [1.964, 3.491, 16.192], [0.117, 0.358, 18.26], [2.482, 7.15, 17.335], [5.346, 8.573, 14.834], [7.558, 3.422, 18.497], [10.179, 0.314, 13.22], [2.774, 9.266, 12.029], [4.411, 2.942, 14.32], [7.885, 10.432, 15.35], [2.485, 2.01, 18.987]]}, "structure_after_r2SCAN": {"cell_angstrom": [10.5, 10.5, 29.0], "elements": "Si Si O O O Si O Si Si O O Si O O Si O O O O O O Si O O Si Si Si Si O O O Si O O O O Si O Si O O O O O Si O O O Si O O Si O Si O O Si O O O Si O Si O O O O O Si O Si O O O O Hf O Hf O Hf O O Hf O Hf Hf O O Hf O O O Hf O Hf O Hf O O O Hf O Hf O Hf Hf O Hf O O O O O O O O O O O O Hf O O O O Hf Hf O O Hf O O O Hf Hf Hf O Hf O O Hf O O O O O Mg W Mg Mg O W O Mg O O Mg O O Mg O O O O", "tags": "01101100010001111011011010111101100111011111110010010011101000001100010021211111222212222112121221111122111221211121212122121212122221222111221111111111111111111111", "positions_angstrom": [[5.265, 9.789, 6.402], [7.497, 5.783, 9.43], [1.437, 5.167, 13.972], [4.364, 3.748, 6.807], [8.586, 5.345, 10.563], [1.843, 5.217, 15.549], [2.082, 4.79, 7.457], [4.171, 7.804, 8.415], [0.012, 1.104, 7.129], [10.311, 9.489, 14.599], [4.382, 6.175, 8.134], [0.307, 8.926, 6.137], [2.952, 1.602, 7.612], [8.777, 7.414, 14.768], [8.544, 9.434, 10.962], [2.68, 8.741, 15.715], [7.358, 6.946, 12.665], [5.263, 8.869, 7.779], [9.707, 2.959, 10.912], [8.808, 0.457, 10.531], [6.665, 4.502, 8.927], [3.473, 7.994, 11.499], [1.791, 2.932, 9.34], [0.81, 10.486, 6.24], [9.671, 8.278, 13.725], [8.231, 9.89, 6.374], [1.195, 6.068, 12.635], [6.448, 7.63, 11.564], [3.293, 6.059, 15.586], [9.211, 9.229, 12.454], [0.596, 0.721, 8.627], [2.589, 10.333, 15.826], [7.208, 4.025, 13.52], [3.448, 6.298, 5.766], [4.139, 8.991, 5.476], [6.97, 9.122, 11.171], [2.718, 0.482, 11.737], [7.123, 2.479, 10.709], [2.056, 1.378, 8.945], [2.624, 6.766, 12.192], [9.254, 8.37, 9.964], [1.358, 0.964, 12.343], [6.448, 6.808, 10.164], [2.914, 0.435, 17.316], [9.953, 4.485, 10.489], [4.03, 1.269, 12.352], [1.498, 8.148, 5.346], [10.365, 4.466, 8.933], [8.527, 1.912, 11.249], [6.758, 9.815, 5.715], [2.825, 8.132, 7.557], [5.977, 3.338, 9.877], [8.307, 6.558, 8.226], [2.994, 7.885, 5.949], [3.741, 8.01, 9.939], [2.819, 0.586, 10.111], [4.478, 1.508, 13.885], [8.932, 0.849, 6.766], [0.242, 7.285, 13.055], [9.318, 9.075, 5.448], [3.603, 5.219, 7.027], [0.397, 2.699, 7.018], [4.455, 2.186, 7.413], [5.073, 0.924, 6.576], [4.997, 3.989, 10.924], [0.568, 5.185, 11.455], [5.297, 2.321, 8.812], [10.45, 8.149, 7.555], [1.056, 3.74, 8.127], [4.93, 7.776, 12.198], [9.045, 8.014, 8.385], [8.076, 9.159, 7.807], [2.186, 5.967, 23.476], [3.812, 8.526, 18.516], [9.181, 5.967, 23.472], [9.787, 10.539, 16.368], [8.924, 5.777, 17.773], [4.551, 7.085, 19.554], [5.976, 0.962, 14.222], [3.807, 0.29, 19.162], [9.174, 3.158, 23.532], [2.18, 0.716, 23.482], [0.432, 2.008, 23.11], [0.436, 0.755, 21.526], [4.776, 4.633, 15.72], [9.188, 9.846, 22.012], [9.186, 0.718, 23.483], [0.431, 3.481, 21.723], [3.933, 7.257, 23.108], [5.624, 9.862, 19.832], [6.544, 7.323, 19.15], [5.683, 8.407, 23.535], [7.5, 5.516, 19.312], [5.679, 0.716, 23.468], [7.344, 5.782, 14.326], [7.441, 0.75, 21.525], [2.184, 4.594, 22.004], [5.46, 0.529, 16.851], [2.16, 9.967, 19.927], [9.101, 4.802, 15.408], [6.474, 2.08, 17.892], [9.093, 9.308, 19.918], [9.178, 4.592, 22.006], [7.419, 6.003, 21.526], [0.487, 5.504, 19.203], [3.941, 3.768, 19.111], [9.257, 4.979, 20.034], [5.676, 4.596, 22.008], [2.186, 3.159, 23.532], [7.823, 0.604, 18.121], [2.183, 8.409, 23.534], [5.26, 5.746, 13.97], [1.161, 0.688, 15.703], [4.876, 3.414, 17.32], [7.438, 8.727, 21.723], [9.863, 2.26, 16.334], [5.678, 5.965, 23.486], [3.834, 5.83, 18.26], [3.921, 0.748, 21.52], [9.893, 8.816, 17.348], [5.684, 9.838, 22.005], [5.676, 3.157, 23.532], [1.084, 7.395, 18.879], [3.934, 8.723, 21.715], [8.699, 1.578, 12.827], [3.928, 2.007, 23.102], [1.373, 2.142, 17.338], [3.93, 3.471, 21.707], [7.466, 2.811, 16.148], [7.432, 7.256, 23.11], [0.436, 8.727, 21.713], [0.438, 6.004, 21.521], [7.426, 3.477, 21.713], [0.406, 9.302, 19.148], [0.436, 7.26, 23.104], [2.185, 9.845, 22.006], [3.937, 6.0, 21.524], [7.33, 9.354, 18.972], [5.133, 1.989, 19.362], [0.973, 6.156, 16.534], [7.429, 2.01, 23.104], [9.188, 8.407, 23.535], [2.16, 4.674, 19.865], [3.51, 0.595, 14.769], [10.604, 3.802, 17.98], [6.469, 5.49, 16.176], [7.544, 2.216, 14.219], [8.935, 3.817, 16.874], [5.38, 4.208, 12.716], [9.699, 7.037, 16.485], [7.013, 8.866, 16.976], [6.39, 9.99, 15.688], [5.635, 4.814, 19.876], [4.164, 7.422, 14.272], [2.195, 3.751, 16.164], [0.273, 0.585, 18.15], [2.616, 7.393, 17.236], [5.525, 8.767, 14.759], [7.718, 3.646, 18.408], [10.277, 0.445, 13.139], [2.886, 9.364, 12.062], [4.54, 3.114, 14.243], [8.057, 10.644, 15.244], [2.623, 2.243, 18.925]]}, "run_times": ["melt and quench of 2 cells with the learned potential PET-MAD, 64 runs (164 atoms): 1,999 to 5,488 s each on 4 vCPUs (AMD EPYC, Intel Xeon).", "r²SCAN relaxation, 128 runs (164 atoms): 104 to 896 s each on 16 vCPUs (AMD EPYC, Intel Xeon).", "HSE06 single point, 4 runs (164 atoms): 408 to 715 s each on 16 vCPUs (AMD EPYC, Intel Xeon)."]}